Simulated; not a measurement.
{"formula": "Ta4Fe4Si7", "space_group": "I4/mmm", "property": "surface energy and work function", "of": {"face": "(1 1 0)", "terminations": ["Si (out of 3 Si), with 4 Fe at 0.76 Å beneath it as cut", "2 Si (out of 3 Si), with 2 Si at 1.01 Å, Ta at 1.25 Å, 2 Fe at 1.84 Å, 2 Ta at 1.95 Å, Ta2Si4 at 3.65 Å, 2 Ta at 5.35 Å, 2 Fe at 5.46 Å, Ta at 6.05 Å, 2 Si at 6.29 Å, 3 Si at 7.32 Å and 4 Fe at 8.14 Å beneath it as cut"]}, "method": {"name": "r²SCAN on a slab", "program": "dft", "known_error": "In our r²SCAN tests on four faces of Fe and Ni, work functions were 0.25 to 1.0 eV too low, and Fe's mean surface energy matched measurement; other magnets' are untested."}, "notes": ["The slab was started in the crystal's magnetic order, and no other was tried at the face.", "The surface stress is rough: in our test on one face of a metal, it went from 0.8 to 1.9 N/m with the mesh and the thickness.", "The moments are sizes, for each element's outermost atoms, however deep those lie. Each is within a sphere whose radius is about 0.4 of its atom's shortest bond, so a change in that bond at the face changes the value by that alone.", "The cut shares one plane's atoms unevenly between the two sides, and a face that ends in a whole plane can have very different values.", "The slab's two sides differ, so its energy and stress are their means, and any pair of numbers is in the order of the terminations.", "The slab is bare and stoichiometric. A learned potential (PET-OMat) chose its cut and starting positions, from which r²SCAN relaxed it, with its middle held. A reconstruction may have been missed, and no other thickness was tried.", "The values leave out spin–orbit coupling.", "The remaining notes are on the crystal's structure and ground state.", "r²SCAN can give a metal moments that are too large, or that the real one lacks, and can choose the wrong order."], "structure": {"cell": {"a": 12.691, "c": 4.867}, "sites": [["Ta", "8h", 0.3665, 0.3665, 0], ["Ta", "8i", 0.1889, 0, 0], ["Fe", "16k", 0.1494, 0.6494, 0.25], ["Si", "4e", 0, 0, 0.2502], ["Si", "8h", 0.2074, 0.2074, 0], ["Si", "8i", 0.4067, 0, 0], ["Si", "8j", 0.2059, 0.5, 0]], "relaxed_in": "r²SCAN", "starting_structure": "a calculated one from the Materials Project", "slab": {"atoms": 60, "thickness_A": 17.9, "surface_cell": {"a": 4.87, "b": 9.3, "gamma": 74.8}}}, "values": {"mean_surface_energy_J_per_m2": 2.33, "work_function_eV": [4.7, 5.25], "mean_tensile_surface_stress_averaged_over_directions_N_per_m": 1.8, "outer_atoms_move_out_from_slab_middle_A": [{"Si": -0.12}, {"Si": 0.09}], "moment_within_spheres_of_topmost_atoms_μB": [{"Fe": 2.41}, {"Fe": 1.98}], "their_moment_within_spheres_in_the_crystal_μB": [{"Fe": 1.58}, {"Fe": 1.58}]}, "ground_state": {"method": "r²SCAN", "program": "dft", "energy_above_hull_meV_per_atom": 0, "magnetic_order": "antiferromagnetic"}, "notes_on_the_results": {"notes": ["The cut breaks 18.3 Fe–Si (2.36 Å), 18.3 Ta–Fe (3.02 to 3.05 Å), 11.4 Ta–Si (2.64 to 2.85 Å) and 4.6 Si–Si (2.37 Å) bonds per nm², for the two new faces together.", "Another cut of this face gives 2.22 J/m², as the mean of its two sides."]}, "run_times": {"this_property": ["The learned potential PET-OMat, first guess at the structure, which DFT may not use (30 atoms): 12 s on 4 vCPUs (AMD EPYC).", "The learned potential PET-OMat, screening and relaxations of candidate slabs, 4 runs: from 54 s (at most 96 atoms, 1 face) to 3.7 min (at most 145 atoms, 3 faces) on 16 vCPUs (AMD EPYC), summing to 8.1 min.", "r²SCAN relaxation in a fixed cell, 6 runs (spin-polarised, cell with vacuum): from 2.0 min (60 atoms, 24 k-points, 6 steps) to 13 min (90 atoms, 16 k-points, 14 steps) on 16 vCPUs (AMD EPYC), summing to 48 min.", "r²SCAN single point, 9 runs (spin-polarised): from 2.5 min (60 atoms, 60 k-points, cell with vacuum) to 11 min (90 atoms, 36 k-points, cell with vacuum) on 16 vCPUs (AMD EPYC), summing to 56 min.", "Together these used 30 vCPU-hours.", "These runs were for 6 cuts of its faces together."]}}